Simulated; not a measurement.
{"formula": "NbVO4", "space_group": "P2/c", "property": "band gap", "method": {"name": "HSE06, without phonons or spin–orbit coupling", "program": "dft", "known_error": "In our tests on seven magnetic oxides of Ti or V, HSE06's gap was 0.9 to 2.2 eV wider than the measured one."}, "notes": ["Whether the gap is direct is judged in the zone of the magnetic cell, which is twice as large as the crystal's primitive cell and folds its bands.", "Excitations within a partly filled d shell can absorb light far below this gap.", "The remaining notes are on the crystal's structure and ground state.", "r²SCAN+U can choose the wrong magnetic order, or give one to a crystal that really has none."], "values": {"band_gap_eV": 2.84, "gap_type": "indirect", "least_direct_gap_eV": 2.9, "sizes_of_the_largest_moments_within_atomic_spheres_μB": {"V": 1.52}}, "structure": {"cell": {"a": 4.655, "b": 5.588, "c": 5.044, "beta": 91.82}, "sites": [["Nb", "2e", 0, 0.1814, 0.25], ["V", "2f", 0.5, 0.6566, 0.25], ["O", "4g", 0.2245, 0.1164, 0.5816], ["O", "4g", 0.2696, 0.3831, 0.0891]], "relaxed_in": "r²SCAN+U (U = 1 eV on V)", "starting_structure": "a calculated one from the Open Quantum Materials Database"}, "ground_state": {"method": "r²SCAN+U", "program": "dft", "energy_above_hull_meV_per_atom": 0, "band_gap_eV": 1.44, "magnetic_order": "antiferromagnetic"}, "run_times": {"this_property": ["HSE06 single point with band energies (24 atoms, 36 k-points, bands at 10 k-points, spin-polarised): 97 s on 16 vCPUs (AMD EPYC)."]}}